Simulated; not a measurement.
{"formula": "BiAl2Se4", "space_group": "P4/nnc", "property": "point defect", "of": {"defect": "P on Se's site"}, "method": {"name": "HSE06 supercell at one k-point, with the atoms held where r²SCAN+rVV10 left them after a search in PBEsol, and corrected for its size", "program": "VASP 6.6.1, with our DFT code for the band gap and the permittivities, and pydefect 0.10.1 for the correction", "known_error": "Only two deep acceptors' levels were checked, which were 0.06 and 0.13 eV deeper than measured; it binds localised holes less deeply than our study in r²SCAN, by up to 2 eV in the widest gaps."}, "notes": ["Charges from +3 to −1 were calculated, in a supercell of 56 atoms whose images lie 11.0 Å apart. There, at one mean-value k-point, away from Γ, VASP relaxed 14 defect structures with PBEsol, and then, with r²SCAN+rVV10, the best at each charge that the defect held. A relaxation stops, often at its first step in the second functional, once it is predicted to gain under 4 meV more in the first or 8 meV in the second, and that gain is counted. One that runs out of steps may have up to 50 meV left. The size correction (after Kumagai and Oba) uses a static permittivity of 8.7 to 17.3 by axis.", "Only the nearest neighbours are listed, so longer bonds may be left out.", "The remaining notes are on the crystal's structure and ground state.", "Without spin–orbit coupling, the gap in r²SCAN+rVV10 of a compound of Pb, Bi or Po can be far wider than the real one, as it is in PbTe and Bi₂Te₃.", "With spin–orbit coupling a gap in r²SCAN+rVV10 is usually too narrow, so it needn't be nearer the real one than the gap without."], "caution": "Some of these results are doubtful; see the notes after them.", "structure": {"origin_choice": 2, "cell": {"a": 7.793, "c": 12.445}, "sites": [["Bi", "4e", 0.25, 0.25, 0.1235], ["Al", "4c", 0.25, 0.75, 0.75], ["Al", "4d", 0.25, 0.75, 0], ["Se", "16k", 0.0785, 0.5893, 0.1253]], "relaxed_in": "r²SCAN+rVV10", "starting_structure": "a calculated one from the Materials Project"}, "values": {"host_band_gap_eV": 3.02, "stable_charges": null, "transition_levels": [{"charges": "+3/+1", "above_valence_band_eV": null, "below_conduction_band_eV": null}, {"charges": "+1/0", "above_valence_band_eV": 0.66, "below_conduction_band_eV": 2.36}, {"charges": "0/-1", "above_valence_band_eV": 0.75, "below_conduction_band_eV": 2.27}]}, "ground_state": {"method": "r²SCAN+rVV10", "program": "our DFT code", "energy_above_hull_meV_per_atom": 0, "magnetic_order": "none"}, "notes_on_the_results": {"notes": ["VASP then ran HSE06 on six of the defect's structures and on the perfect cell, with the atoms held. Those are the states that were stable in r²SCAN or might become so, and the hybrid hasn't tested any other charge. The valence-band top is the perfect cell's highest level, moved by r²SCAN's step from its k-point to the true top, and the gap of 3.0 eV is HSE06's by our DFT code. These values leave out spin–orbit coupling, which narrows the ground state's gap by 0.87 eV.", "The study in r²SCAN has these doubts. At a charge of +3, but for the move of the valence-band top to HSE06's, holes are bound hardly more deeply than in the perfect crystal, if at all, and may lie on the host. So that charge isn't counted. By this method a hole also traps itself in the perfect crystal, by perhaps 0.26 eV, so no more than the rest of its depth binds it to the defect. Whether a charge more positive than +1 is stable isn't known, since that turns on an energy that this method can't give. The hybrid ran only on its structures, so a level beside a charge of +3 isn't settled here either.", "As the Fermi level rises through the gap, the defect's charge seems to go from +3 to +1, then 0, then −1. (+3/+1) isn't settled, and came out 0.48 eV above the valence-band top and 2.54 eV below the conduction-band bottom. It takes more than one electron at once (negative U), and there the charge +2 lies 0.24 eV higher. (+1/0) lies 0.66 eV above the valence-band top and 2.36 eV below the conduction-band bottom. (0/−1) lies 0.75 eV above the valence-band top and 2.27 eV below the conduction-band bottom.", "Counting from the valence-band top, the study from r²SCAN+rVV10's energies, in the same gap, has (+3/+1) at 0.43 eV; (+1/0) unsettled at 0.54 eV; (0/−1) at 0.88 eV. That study's energy at a charge of 0 isn't plain r²SCAN's, whose self-interaction tends to spread a carrier. The trapped hole's energy is taken from its orbital, as calculated in the same structure without that carrier. Not all of that study's levels are settled.", "At a charge of −1, it has 2 Al at 2.32 Å and 1 Bi at 2.69 Å, where Se had 2 Al at 2.40 Å. At a charge of 0, with one unpaired electron and 59% of the atoms' spin on one P, it has 2 Al at 2.34 Å and 1 Bi at 2.77 Å, where Se had 2 Al at 2.40 Å and 1 Bi at 2.96 Å, and lies 0.3 Å off the site. At a charge of +1, it has 2 Al at 2.36 Å and 1 Bi at 2.62 Å, where Se had 2 Al at 2.40 Å, and 2 Bi atoms have moved 0.7 to 0.9 Å off their sites. At a charge of +3, it has 2 Al at 2.38 to 2.41 Å and 1 Bi at 2.67 Å, where Se had 2 Al at 2.40 Å, and 2 Bi atoms have moved 1.6 to 1.7 Å off their sites.", "With self-interaction taken out, the study in r²SCAN traps a hole 0.88 eV from the valence-band top, at a charge of 0. Methods can differ by half an eV or more on such a carrier, even on one structure.", "At a charge of +3 at least one starting structure didn't settle, or rearranged the whole cell, and is left out.", "The charge 0 is stable by only 0.04 eV, which is within this method's error, so it may not be stable at all. In such a compound of Bi, HSE06's gap may be too wide as well as too narrow, and the levels' depths err with it.", "The remaining notes are on the crystal's structure and ground state.", "The ground state's band edges weren't searched for again with spin–orbit coupling, so its gap with that may be too wide."]}, "run_times": {"this_property": ["Our DFT code, r²SCAN single point (28 atoms, 18 k-points): 23 s on 4 vCPUs (AMD EPYC).", "Our DFT code, r²SCAN single point (28 atoms, 75 k-points): 14 s on 16 vCPUs (AMD EPYC).", "Our DFT code, r²SCAN single point with band energies, 6 runs (28 atoms, 18 k-points): from 11 s (bands at 8 k-points) to 19 s (bands at 30 k-points) on 16 vCPUs (AMD EPYC), summing to 1.7 min.", "Our DFT code, r²SCAN single point with band energies (28 atoms, 32 k-points, bands at 4 k-points): 33 s on 4 vCPUs (AMD EPYC).", "Our DFT code, HSE06 single point with band energies (28 atoms, 18 k-points, bands at 5 k-points): 3.6 min on 32 vCPUs (AMD EPYC).", "Our DFT code, r²SCAN DFPT Γ-point phonons, permittivity and Born charges with their ground state (28 atoms, 36 k-points, further k-points of its own for the field's response): 2.7 min on 16 vCPUs (AMD EPYC).", "pydefect, finite-size charge corrections, 48 runs: 2 to 4 s each on 4 vCPUs, summing to 2.3 min.", "Its runs, timed or not, include those on the perfect crystal, and the semilocal search for the defect's structures."]}}